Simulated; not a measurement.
{"formula": "C4H4F3LiO6S", "space_group": "P2_1/c", "property": "effective masses", "method": {"name": "r²SCAN+rVV10 without spin–orbit coupling or phonons, as the bare bands' conductivity masses, averaged over each edge's carriers at 300 K", "program": "The DFT code and BoltzTraP2 26.3.1"}, "notes": ["A carrier's mass is the harmonic mean over directions.", "The distance to the next band is the least at one k-point, among the states within 0.1 eV of the edge.", "A density-of-states mass gives the effective density of states at 300 K, and can lie under the conductivity mass where a band isn't parabolic.", "The remaining notes are on the crystal's structure and ground state.", "The gap in r²SCAN+rVV10 is typically 20 to 30% too narrow, by our tests."], "caution": "Some of these results are doubtful; see the notes after them.", "structure": {"cell": {"a": 5.084, "b": 10.403, "c": 16.215, "beta": 108.21}, "sites": [["Li", "4e", 0.1205, 0.0913, 0.4053], ["H", "4e", 0.2639, -0.0031, 0.7435], ["H", "4e", 0.2527, 0.6464, 0.7682], ["H", "4e", 0.4292, 0.1245, 0.6459], ["H", "4e", 0.4312, 0.5318, 0.6696], ["C", "4e", 0.1808, 0.6658, 0.4596], ["C", "4e", 0.2916, 0.2175, 0.2785], ["C", "4e", 0.4086, 0.0719, 0.7753], ["C", "4e", 0.4771, 0.6493, 0.7861], ["O", "4e", 0.0917, 0.5913, 0.926], ["O", "4e", 0.2073, 0.662, 0.0777], ["O", "4e", 0.1928, 0.1198, 0.2976], ["O", "4e", 0.2564, 0.1667, 0.8081], ["O", "4e", 0.4367, 0.1576, 0.4941], ["O", "4e", 0.4426, 0.2195, 0.2254], ["S", "4e", 0.2706, 0.668, 0.9963], ["F", "4e", 0.0864, 0.144, 0.0521], ["F", "4e", 0.232, 0.6446, 0.3848], ["F", "4e", 0.3311, 0.5845, 0.5192]], "relaxed_in": "r²SCAN+rVV10", "starting_structure": "a measured one from the Crystallography Open Database"}, "values": {"electron_mass_mₑ": 6.2, "electron_masses_by_direction_mₑ": {"at 35° from the normal to the bc plane": 4.9, "along b": 6.0, "at 19° from [10−1]": 8.8}, "electron_density_of_states_mass_mₑ": 5.1, "effective_density_of_conduction_states_at_300_K_per_cm3": 2.9e+20, "conduction_bottom_at": "Γ", "distance_to_the_next_conduction_band_eV": 0.0, "hole_mass_mₑ": 6.4, "hole_masses_by_direction_mₑ": {"at 19° from [10−1]": 4.6, "at 35° from the normal to the bc plane": 7.2, "along b": 8.8}, "hole_density_of_states_mass_mₑ": 5.2, "effective_density_of_valence_states_at_300_K_per_cm3": 2.9e+20, "valence_top_at": "Γ", "distance_to_the_next_valence_band_eV": 0.0}, "ground_state": {"method": "r²SCAN+rVV10", "program": "dft", "energy_above_hull_meV_per_atom": 248, "magnetic_order": "none"}, "notes_on_the_results": {"on_the_method": {"known_error": "We have no test on bands as narrow as its electrons' and holes', whose masses depend strongly on the functional, and whose real carriers often hop as small polarons."}}, "run_times": {"this_property": ["r²SCAN+rVV10 single point with band energies, 5 runs (76 atoms, 16 k-points): from 24 s (bands at 28 k-points) to 1.9 min (bands at 320 k-points) on 16 vCPUs (AMD EPYC), summing to 7.1 min.", "BoltzTraP2, band interpolation and Boltzmann transport (76 atoms, 16 bands, 312 irreducible k-points): 4 s on 4 vCPUs (AMD EPYC).", "Together these used 1.9 vCPU-hours."]}}